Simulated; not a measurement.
{"formula": "CaMn2AsN", "space_group": "Cmcm", "property": "effective masses", "method": {"name": "r²SCAN without spin–orbit coupling or phonons, as the bare bands' conductivity masses, averaged over each edge's carriers at 300 K", "program": "The DFT code and BoltzTraP2 26.3.1", "known_error": "We have no test on magnets, whose masses depend strongly on the functional."}, "notes": ["A carrier's mass is the harmonic mean over directions.", "The distance to the next band is the least at one k-point, among the states within 0.1 eV of the edge.", "The moments are held in their order, which a real crystal may have lost at 300 K. Another order, even of nearly the same energy, can halve or double a heavy mass.", "Coordinates of k are in the reciprocal axes of the conventional cell.", "The remaining notes are on the crystal's structure and ground state.", "r²SCAN can choose the wrong magnetic order, or give one to a crystal that really has none."], "caution": "Some of these results are doubtful; see the notes after them.", "values": {"electron_mass_mₑ": 1.0, "electron_masses_by_direction_mₑ": {"along c": 0.63, "along a": 0.85, "along b": 8.3}, "electron_density_of_states_mass_mₑ": 1.7, "effective_density_of_conduction_states_at_300_K_per_cm3": 5.7e+19, "conduction_bottom_at": "zone-boundary point k = (0, 1, 0)", "distance_to_the_next_conduction_band_of_its_spin_eV": 0.06, "hole_mass_mₑ": 1.4, "hole_masses_by_direction_mₑ": {"along c": 0.56, "along a": 3.1, "along b": 12}, "hole_density_of_states_mass_mₑ": 4.1, "effective_density_of_valence_states_at_300_K_per_cm3": 2e+20, "valence_top_at": "near k = (0, 0.51, 0)", "distance_to_the_next_valence_band_of_its_spin_eV": 0.05}, "structure": {"cell": {"a": 3.763, "b": 11.662, "c": 7.257}, "sites": [["Ca", "4c", 0, 0.4666, 0.25], ["Mn", "8f", 0, 0.1573, 0.0527], ["As", "4c", 0, 0.7368, 0.25], ["N", "4a", 0, 0, 0]], "relaxed_in": "r²SCAN", "starting_structure": "a calculated one, made by putting other elements into a structure from the Materials Project or the Crystallography Open Database and relaxing it with the learned potential PET-OMat"}, "ground_state": {"method": "r²SCAN", "program": "dft", "energy_above_hull_meV_per_atom": 5, "magnetic_order": "antiferromagnetic"}, "notes_on_the_results": {"notes": ["HSE06 puts the conduction bottom near k = (0.32, 0, 0), so the electrons' masses may differ from these.", "HSE06 puts the valence top at zone-boundary point k = (0, 1, 0), so the holes' masses may differ from these.", "The gap of these bands, 0.62 eV, is well under HSE06's, 1.47, but HSE06 can overstate the gaps of such compounds, so either may be the nearer.", "The remaining notes are on the crystal's structure and ground state.", "Without a U, the gap in r²SCAN of a compound with moments on an open d shell can be several times too narrow."]}, "run_times": {"this_property": ["r²SCAN single point with band energies, 5 runs (10 atoms, 240 k-points, spin-polarised): from 19 s (bands at 68 k-points) to 51 s (bands at 320 k-points) on 16 vCPUs, summing to 3.0 min.", "r²SCAN single point with band energies, 2 runs (10 atoms, 240 k-points, spin-polarised): 31 s (bands at 7 k-points) and 32 s (bands at 1 k-point) on 4 vCPUs (AMD EPYC).", "BoltzTraP2, band interpolation and Boltzmann transport (10 atoms, 8 bands, 575 irreducible k-points): 35 s on 4 vCPUs (AMD EPYC).", "Together these used 55 vCPU-minutes."]}}